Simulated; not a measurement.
{"formula": "NbPtSi", "space_group": "P-62m", "property": "Bader charges", "method": {"name": "r²SCAN, with Bader's analysis of the density", "program": "our DFT code", "known_error": "In our tests on over 100 crystals, our DFT code's and VASP's mean charges of an element differed by 0.01 e in the median, and by about 0.3 e at most, in perchlorates, where our DFT code's match a calculation with all the electrons."}, "notes": ["A Bader charge is not an oxidation state: in a salt it's usually smaller, and in an alloy it also counts how the atoms share the space.", "Our own script averages the atoms' charges, and gives any maximum of the density on a bond between two like atoms of a non-metal or metalloid to those atoms.", "Electrons between the atoms, as in an electride, count as an atom's unless the density has a maximum there.", "The values leave out spin–orbit coupling."], "structure": {"cell": {"a": 6.4, "c": 3.864}, "sites": [["Nb", "3f", 0.4077, 0, 0], ["Pt", "3g", 0.7376, 0, 0.5], ["Si", "1a", 0, 0, 0], ["Si", "2d", "1/3", "2/3", 0.5]], "relaxed_in": "r²SCAN", "starting_structure": "a calculated one from the Open Quantum Materials Database"}, "values": {"mean_charges_e": {"Nb": 1.26, "Pt": -1.57, "Si": 0.31}, "mean_basin_volumes_Å3": {"Nb": 13.7, "Pt": 20.1, "Si": 11.9}}, "ground_state": {"method": "r²SCAN", "program": "our DFT code", "energy_above_hull_meV_per_atom": 50, "magnetic_order": "none"}, "notes_on_the_results": {"notes": ["The remaining notes are on the crystal's structure and ground state.", "The crystal lies 50 meV per atom above another structure of this formula, a measured one (COD 1522281) in space group Pnma."]}, "run_times": {"this_property": ["Our DFT code, r²SCAN single point with Bader charges (9 atoms, 832 k-points): 67 s on 4 vCPUs (Intel Xeon)."]}}